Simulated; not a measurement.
{"property": "migration barrier, by several methods", "host": "InGaZnO4", "host_structure": "ordered crystalline", "defect": "interstitial Mg", "charge": 2, "unpaired_electrons": 0, "definition": "The highest point of the lowest path that was found on which the guest can travel without end in at least one direction, counted from the defect's lowest form (a form is a relaxed local minimum), at a fixed charge and spin. As for diffusion in equilibrium, the path needn't pass through that form, though a guest that starts there has to get out of it first. The guest may take a host atom's site while that atom stays beside it (within 3.3 Å for the lowest form, unless the path has a lower one, and about 4.6 Å on the way, or 0.3 Å more in the larger cell). It leaves out the energy to form the defect, and any trapping at others. That path is r²SCAN's, for travel along [0 1 0]. Only this charge was tried. It needn't be the stable one at a given Fermi level.", "in_every_method": "The structures are r²SCAN's, in fixed supercells on the host's r²SCAN lattice, and the other methods' values are at those. A method shares the doubts of those that it builds on. There is no zero-point, thermal or spin–orbit term, and the two functionals have no added dispersion term. The values are for supercells with no spin polarisation, and a state with opposite moments on two parts of the defect can be lower. A charged cell has a uniform background, and no correction, which would nearly cancel in a barrier.", "check_against_measurements": "The only measured barriers of interstitials in oxides were of H, Li and He in TiO₂, SnO₂ and In₂O₃. The methods agreed far better with each other than with those. The search can miss a lower form or path, which no later method would mend, and a measured barrier can include trapping or be along a harder direction.", "methods": [{"method": "r²SCAN", "program": "dft", "how": "Plane-wave PAW DFT, on the host's r²SCAN lattice, with the supercell fixed and all atoms free. Forms were relaxed from many starts and joined by climbing-image elastic bands, in r²SCAN at 420 eV, in 84 sites with one mean-value k-point. The search then went on from its low forms and hops in 252 sites with one mean-value k-point. In all it took 139 relaxations and 89 bands in r²SCAN. r²SCAN's barrier is from single points on the deciding structures, at 520 eV with 2×2×2 k-points. Those runs were made earlier, and aren't among the times below.", "known_error": "It missed 5 measured barriers in oxides by 0.42 eV on average (at worst 1.16 too low).", "barrier_eV": 1.02}, {"method": "HSE06", "program": "dft", "how": "r²SCAN's value, plus the change from r²SCAN to HSE06 in self-consistent single points, in 84 sites at 520 eV with one mean-value k-point.", "known_error": "It missed 5 measured barriers in oxides by 0.44 eV on average (at worst 1.17 too low).", "barrier_eV": 0.88}, {"method": "RPA+ on r²SCAN's orbitals", "program": "dft", "how": "r²SCAN's value, plus the change from r²SCAN to exact exchange with random-phase correlation and a local short-range correction, evaluated once on r²SCAN's orbitals. That is for the whole cell of 84 sites at 500 eV, without the cores' correlation, at the one k-point (½, ½, 0).", "known_error": "It missed 5 measured barriers in oxides by 0.47 eV on average (at worst 1.16 too low). Another k-point moved its change by up to 0.24 eV in a test with a small gap, and by 0.03 or less in four others.", "barrier_eV": 0.84, "each_run_with_its_scf": ["19.9 minutes on 32 vCPUs, with 21 GiB", "21.7 minutes on 32 vCPUs, with 21 GiB"]}, {"method": "RPA+ on HSE06's orbitals", "program": "dft", "how": "HSE06's value, plus the change from HSE06 to exact exchange with random-phase correlation and a local short-range correction, evaluated once on HSE06's orbitals. That is for the whole cell of 84 sites at 500 eV, without the cores' correlation, at the one k-point (½, ½, 0).", "known_error": "It missed 5 measured barriers in oxides by 0.47 eV on average (at worst 1.16 too low). Other k-points moved its change by up to 0.05 eV in five hops in Si and Ge.", "barrier_eV": 0.84, "each_run_with_its_scf": ["25.9 minutes on 32 vCPUs, with 34 GiB", "30.0 minutes on 32 vCPUs, with 34 GiB"]}, {"method": "CCSD(T) embedded in RPA+", "program": "dft", "how": "The value in RPA+ on HSE06's orbitals, plus the change when coupled cluster with singles, doubles and perturbative triples replaces it for 74 electrons on and around 1 Mg, 1 Zn and 7 O, in the same cell and at the same k-point. It keeps about 8 to 11 virtual natural orbitals for each occupied one, with an MP2 correction for more. The rest of the crystal stays in RPA+.", "known_error": "It missed 5 measured barriers in oxides by 0.46 eV on average (at worst 1.13 too low). A larger region or more virtual orbitals moved it by up to 0.03 eV in five simple closed-shell hops.", "barrier_eV": 0.84, "each_run_with_its_scf_and_rpa": ["79.5 minutes on 32 vCPUs, with 40 GiB", "84.1 minutes on 32 vCPUs, with 41 GiB"]}], "warnings_in_those_runs": {"correlation_precision": "With these settings, the correlated method runs partly below double precision."}, "structures": {"about": "r²SCAN's places in the smaller cell, in Å, of the atoms near the change, at the minimum and then at the saddle, where like atoms are paired by nearness. The saddle needn't lie beside the minimum, so the arrows needn't show a single hop, and an atom's periodic image may be nearer to the guest than the place that is shown. A star marks CCSD(T)'s region.", "unit_cell_ang": [[5.758, 0.0, 0.0], [0.0, 3.296, 0.0], [-2.003, 0.0, 8.598]], "supercell_ang": [[3.755, 0.0, 8.598], [-5.758, 9.887, 0.0], [-5.758, -9.887, 0.0]], "atoms": ["Mg* 0.00 0.00 0.00 → 1.45 0.86 1.82", "Zn* 0.99 1.73 1.76 → -0.14 -0.03 -0.04", "O* 0.00 0.10 2.07 → -0.16 -0.11 2.03", "O* 2.93 1.74 1.96 → 3.13 1.76 1.92", "O* 1.07 1.72 -0.16 → 1.14 1.58 0.02", "O* 1.06 -1.60 -0.23 → 1.03 -1.57 -0.29", "O* 0.01 3.35 2.14 → 0.11 3.18 2.32", "O* -1.98 0.11 -0.16 → -2.07 0.14 -0.23", "O* 0.16 0.10 -2.10 → 0.09 0.11 -2.20", "O 2.00 0.00 4.24 → 1.85 0.26 3.96", "In 0.93 1.76 4.21 → 0.80 2.08 4.10", "O 2.89 -1.55 2.01 → 2.78 -1.40 1.99", "Ga 3.00 1.74 -0.07 → 3.05 1.78 -0.08", "Zn 0.00 3.50 0.05 → 0.12 3.30 0.27", "In 0.97 -1.56 3.12 → 0.89 -1.62 3.21", "In 3.85 0.08 3.09 → 3.92 0.10 3.13", "Zn -1.81 -0.02 -2.32 → -1.89 0.08 -2.48", "Ga 1.06 -1.59 -2.40 → 1.03 -1.59 -2.40", "Ga -2.88 -1.59 0.09 → -2.88 -1.56 0.11", "Zn 0.03 -3.22 0.17 → 0.03 -3.21 0.18", "Ga 1.03 1.73 -2.48 → 1.05 1.71 -2.48", "O 3.83 0.07 -0.14 → 3.84 0.07 -0.18", "O 2.02 3.50 4.26 → 2.12 3.63 4.32", "Ga -2.85 1.73 0.22 → -2.85 1.77 0.24"]}, "run_times": ["r²SCAN single point, in the DFT code, 2 runs (85 atoms): 9 to 10 s each on 16 vCPUs (AMD EPYC).", "HSE06 single point, in the DFT code, 2 runs (85 atoms): 49 to 50 s each on 16 vCPUs (AMD EPYC).", "RPA+ single point on r²SCAN's orbitals, in the DFT code, 2 runs (85 atoms): 1,193 to 1,302 s each on 32 vCPUs (AMD EPYC).", "RPA+ single point on HSE06's orbitals, in the DFT code, 2 runs (85 atoms): 1,557 to 1,800 s each on 32 vCPUs (AMD EPYC).", "CCSD(T) within RPA+ single point on HSE06's orbitals, in the DFT code, 2 runs (85 atoms): 4,771 to 5,049 s each on 32 vCPUs (AMD EPYC)."]}